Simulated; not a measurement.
{"formula": "SrAlOsO5", "space_group": "C2/c", "property": "band gap", "method": {"name": "HSE06, without phonons or spin–orbit coupling", "program": "dft", "known_error": "In our one test on a magnet of a 4d or 5d metal HSE06's gap was about 2 eV wider than the measured one, and in 44 magnetic insulators of 3d metals it missed by 0.7 eV on average."}, "notes": ["Whether the gap is direct is judged in the zone of the magnetic cell, which is twice as large as the crystal's primitive cell and folds its bands.", "Spin–orbit coupling, which is left out, may change this gap.", "The remaining notes are on the crystal's structure and ground state.", "The magnetic orders were compared without spin–orbit coupling, which is strong on Os, and can change which is lowest.", "r²SCAN can choose the wrong magnetic order, or give one to a crystal that really has none."], "values": {"band_gap_eV": 2.5, "gap_type": "indirect", "least_direct_gap_eV": 2.7, "band_gap_with_spin_orbit_eV": null}, "structure": {"cell": {"a": 6.801, "b": 9.077, "c": 7.278, "beta": 114.54}, "sites": [["Sr", "4e", 0, 0.3332, 0.25], ["Al", "4e", 0, 0.6901, 0.25], ["Os", "4a", 0, 0, 0], ["O", "4e", 0, 0.0573, 0.25], ["O", "8f", 0.0963, 0.2021, 0.6028], ["O", "8f", 0.1982, 0.4327, 0.9105]], "relaxed_in": "r²SCAN", "starting_structure": "a calculated one from the Alexandria database"}, "ground_state": {"method": "r²SCAN", "program": "dft", "energy_above_hull_meV_per_atom": 14, "band_gap_eV": 1.28, "band_gap_with_spin_orbit_eV": 0.96, "magnetic_order": "antiferromagnetic"}, "notes_on_the_results": {"notes": ["HSE06 with spin–orbit coupling isn't set up here for magnets. The change that the coupling makes in r²SCAN would leave a gap of 2.18 eV, but what it does to this partly filled shell there needn't hold in HSE06."]}, "run_times": {"this_property": ["HSE06 single point with band energies (32 atoms, 3×3×3 k-mesh, bands at 10 k-points, spin-polarised): 76 s on 16 vCPUs (Intel Xeon)."]}}